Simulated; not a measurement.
{"title": "Diffusion of Zn through Al₃Sc, by Al vacancies", "series": ["Guests in Al₃Sc, on the Al site", "Zn in intermetallic compounds, on a host atom's site"], "method": "Plane-wave PAW DFT in our DFT code, in a neutral periodic cell of the ideal crystal, of fixed size, at 0 K, with no zero-point energy or spin–orbit coupling. The learned potential PET-OMat-S 1.0 proposed starting structures, and gives none of the values. r²SCAN relaxed them with quicker settings: a 2×2×2 k-mesh, a smearing of 0.2 eV, coarser grids, larger cores for a host's late metals, and plane waves that fade out around 390 eV. r²SCAN's energies are single points at those structures, on a 6×6×6 mesh (interpolated from a coarser one) with that cutoff at 390 eV and a search for lower electronic and magnetic states, and are extrapolated from a smearing of 0.1 eV to none. PBEsol, RPBE and optB86b-vdW gave single points on the coarse mesh, with spin only where r²SCAN has moments and with those structures stretched to each one's own lattice, and take r²SCAN's correction for the mesh.", "search": "The potential found 8 forms and tried 31 paths between them. r²SCAN then made 9 relaxations, screened the saddles that could matter by single points, and made 6 climbing-image elastic bands, from bent starts. No saddle's vibrations were calculated. The search allows one vacancy, within 5.3 Å of the guest, and at most one host atom on a wrong site, so it leaves out clusters of vacancies. This is diffusion through the perfect lattice, while in a real film grain boundaries are often much faster.", "definitions": "The migration barrier is the highest saddle of the lowest path found on which the guest can travel without end, over the defect's lowest form. The pair has to travel as a whole, so the vacancy must also get round the guest, or leave it and come back. A binding energy is positive where the two attract. The activation energies are the highest saddle over the lone guest on its site, with and without the cost of making the vacancy, and hold at low temperature while few guests are paired. But where a vacancy costs less than the binding energy, most guests on these sites are paired in equilibrium, so the one with equilibrium vacancies counts from the pair, and equals the migration barrier. Clusters aren't allowed for. A guest that prefers another sort of site has to pay that difference too. A removed host atom goes to a reservoir at either of two limits. Each is where the host meets that pure element (face-centred cubic Al; hexagonal close-packed Sc) or, if that comes first, where the other element's vacancies cost nothing. Each method has its own limits, which are named as in r²SCAN. These are outer bounds, which ignore antisites, the host's other compounds and any that the guest would form. A relaxation volume is by how much the defect would swell a free crystal, and directions are on the conventional cell's three axes.", "known_errors": "Against measurements, the main method's activation energies with equilibrium vacancies, taken at a pure element's chemical potential or midway between the two and not at these records' narrower limits, were 51% off on average (2.25 eV, and at worst 101% too high, for Mo in MoSi₂) for 10 cases in TiC, ZrC, NbC, NiAl, MoSi₂, TiSi₂, CoSi₂ and TiN, and 9 were too high. That misses our mark for the values. The other functionals erred alike. The cell's size and the search's limits explain a part. The rest, which wasn't tested, is probably that real samples are off stoichiometry, and diffuse by clusters of defects or along boundaries. So diffusion in a real film may be many decades faster. The barrier wasn't checked apart from the other terms. In tests, a final mesh 1.6 times as dense moved 9 barriers by 0.01 eV on average (0.4% of their size, and 0.03 eV at most), and 21 vacancies' formation energies by 0.03 eV on average (1.4% of their size, and 0.13 eV at most). Cells of twice the size moved 14 barriers by 0.09 eV on average (3.0% of their size, and 0.39 eV at most), and 12 vacancies' formation energies by 0.07 eV on average (2.3% of their size, and 0.29 eV at most). VASP in our DFT code's place moved 7 barriers by 0.01 eV on average (0.3% of their size, and 0.02 eV at most), and 4 vacancies' formation energies by 0.01 eV on average (0.3% of their size, and 0.02 eV at most). The search can miss a lower path or form. Of 53 routes that a test searched again, twice as hard and with other potentials, 4 ended with a saddle or a resting form over 0.1 eV lower, and 2 with one that much higher, by up to 23% of the barrier. Binding energies are less sure in proportion. The denser mesh moved 7 of them by 0.03 eV on average (9% of their size, and 0.06 eV at most), and the larger cells moved 10 by 0.04 eV (10%, and 0.14 eV at most).", "host": {"name": "Al₃Sc", "structure": "Cu₃Au type", "space_group": "Pm-3m (221)", "r²SCAN lattice constants, Å": [4.087, 4.087, 4.087], "r²SCAN bulk modulus, GPa": 94, "supercell": "108 sites, at least 12.26 Å from their images", "formation energy, eV per atom": {"r²SCAN": -0.49, "PBEsol": -0.47, "RPBE": -0.44, "optB86b-vdW": -0.48}, "r²SCAN mean Bader charges, e": {"Al": -0.42, "Sc": 1.25}, "r²SCAN chemical potentials, in eV from the pure elements'": {"Al-rich": {"Al": 0.0, "Sc": -1.97}, "Sc-rich": {"Al": -0.66, "Sc": 0.0}}}, "values": {"migration barrier, eV": {"r²SCAN": 1.07, "PBEsol": 1.01, "RPBE": 0.92, "optB86b-vdW": 0.95}, "vacancy's formation energy, eV": {"against pure Al": {"r²SCAN": 1.51, "PBEsol": 1.57, "RPBE": 1.35, "optB86b-vdW": 1.45}, "Al-rich": {"r²SCAN": 1.51, "PBEsol": 1.57, "RPBE": 1.35, "optB86b-vdW": 1.45}, "Sc-rich": {"r²SCAN": 0.86, "PBEsol": 0.94, "RPBE": 0.76, "optB86b-vdW": 0.81}}, "activation energy with equilibrium vacancies, eV": {"Al-rich": {"r²SCAN": 2.62, "PBEsol": 2.62, "RPBE": 2.31, "optB86b-vdW": 2.45}, "Sc-rich": {"r²SCAN": 1.96, "PBEsol": 1.99, "RPBE": 1.73, "optB86b-vdW": 1.81}}, "binding energy of the lowest pair, eV": {"r²SCAN": -0.04, "PBEsol": -0.04, "RPBE": -0.04, "optB86b-vdW": -0.04}, "activation energy at a fixed concentration of vacancies, eV": {"r²SCAN": 1.11, "PBEsol": 1.05, "RPBE": 0.96, "optB86b-vdW": 1.0}, "r²SCAN binding energy of a pair 5.01 Å apart, partly with the quicker settings, eV": -0.05, "the path's highest hop that moves the guest": {"in which": "the guest moves 2.87 Å", "its top over the lowest pair, eV": {"r²SCAN": 0.88, "PBEsol": 0.87, "RPBE": 0.73, "optB86b-vdW": 0.8}}, "directions": "That barrier is for travel in all three dimensions.", "agreement": "r²SCAN, PBEsol, RPBE and optB86b-vdW put the migration barrier from 0.92 to 1.07 eV, a spread of 14% of r²SCAN's value."}, "rates": {"about": "Each is log₁₀ of a rate in s⁻¹, as ν exp(−E/kT) with that functional's energy. ν is 4.8 THz, the frequency in a sine-shaped well of the limiting hop's r²SCAN height, length and mass. That leaves out the entropy and the number of equivalent hops, which can add two or more decades, and an error of 0.1 eV is 0.75 decades at 400 °C.", "one pair's passages over the highest saddle": {"100 °C": {"r²SCAN": -1.7, "PBEsol": -0.9, "RPBE": 0.2, "optB86b-vdW": -0.2}, "400 °C": {"r²SCAN": 4.7, "PBEsol": 5.1, "RPBE": 5.8, "optB86b-vdW": 5.5}, "800 °C": {"r²SCAN": 7.7, "PBEsol": 8.0, "RPBE": 8.4, "optB86b-vdW": 8.2}}}, "the lowest form, in r²SCAN": {"form": "The guest is on a site of Al, 0.03 Å from its centre. Empty site: Al (4.1 Å from the guest).", "guest's nearest atoms' distances, Å": {"Al": [2.85, 2.85, 2.85, 2.85, 2.89, 2.89, 2.89, 2.89], "Sc": [2.9, 2.9, 2.9, 2.9]}, "guest's Bader charge, e": -0.78, "guest's Bader volume, Å³": 19.1, "guest's moment, μB": 0.0, "relaxation volume, Å³": -1.9, "atoms around the guest (x y z from it, Å)": "Al 0.00 2.03 -2.00; Al 0.00 -2.03 -2.00; Al -2.03 0.00 -2.00; Al 2.03 0.00 -2.00; Al 2.00 0.00 2.08; Al -2.00 0.00 2.08; Al 0.00 2.00 2.08; Al 0.00 -2.00 2.08; Sc 2.05 -2.05 0.03; Sc -2.05 -2.05 0.03; Sc -2.05 2.05 0.03; Sc 2.05 2.05 0.03"}, "the highest saddle, in r²SCAN": {"on a hop in which": "an atom of Al moves 2.83 Å", "that atom's nearest atoms' distances, Å": {"Al": [2.54, 2.54, 2.97, 2.97], "Sc": [2.75, 2.76]}, "guest's nearest atoms' distances, Å": {"Al": [2.83, 2.85, 2.86, 2.86, 2.86, 2.87, 2.89], "Sc": [2.89, 2.89, 2.89, 2.91]}, "guest's Bader charge, e": -0.79, "guest's Bader volume, Å³": 20.2, "guest's moment, μB": 0.0, "relaxation volume, Å³": 1.5, "atoms around the guest (x y z from it, Å)": "Al 0.07 -1.96 2.04; Al 2.00 0.01 -2.02; Al 0.02 1.99 2.04; Al -2.03 0.01 -2.01; Al 0.00 2.04 -2.01; Al -0.02 -2.03 -2.03; Sc 2.06 2.02 0.03; Al -2.04 0.01 2.04; Sc -2.05 -2.04 0.03; Sc 2.03 -2.06 -0.08; Sc -2.05 2.06 0.02"}, "path": {"about": "Energies here are r²SCAN's with the quicker settings, over form A, which is the lowest with the final ones. These hops can be repeated without end, and each round advances the guest by 2.89 Å along [0 1 1] on average.", "forms": {"A": {"energy, eV": 0.0, "form": "The guest is on a site of Al, 0.03 Å from its centre. Empty site: Al (4.1 Å from the guest)."}, "B": {"energy, eV": 0.03, "form": "The guest is on a site of Al, 0.01 Å from its centre. Empty site: Al (2.9 Å from the guest)."}, "C": {"energy, eV": 0.01, "form": "The guest is on a site of Al, 0.0 Å from its centre. Empty site: Al (5.0 Å from the guest)."}, "D": {"energy, eV": 0.05, "form": "The guest is on a site of Al, 0.04 Å from its centre. Empty site: Al (4.0 Å from the guest)."}}, "hops": [{"from": "A", "to": "B", "in which": "an atom of Al moves 2.82 Å", "top, eV": 1.05}, {"from": "B", "to": "C", "in which": "an atom of Al moves 2.83 Å", "top, eV": 1.06}, {"from": "C", "to": "D", "in which": "an atom of Al moves 2.82 Å", "top, eV": 1.06}, {"from": "D", "to": "C", "in which": "an atom of Al moves 2.82 Å", "top, eV": 1.06}, {"from": "C", "to": "B", "in which": "an atom of Al moves 2.83 Å", "top, eV": 1.06}, {"from": "B", "to": "B", "in which": "the guest moves 2.87 Å", "top, eV": 0.88}, {"from": "B", "to": "A", "in which": "an atom of Al moves 2.82 Å", "top, eV": 1.05}]}, "run_times": ["r²SCAN relaxation of the perfect supercell, in our DFT code (108 atoms): 33 s on 16 vCPUs (AMD EPYC).", "r²SCAN single points at the full cutoff, on the fine mesh with a search for lower electronic states, and on the coarse mesh, in our DFT code, 10 runs (107 to 108 atoms): 331 to 1,767 s each on 16 vCPUs (AMD EPYC, Intel Xeon).", "single points in PBEsol, RPBE, optB86b-vdW, in our DFT code, 4 runs (107 to 108 atoms): 71 to 1,037 s each on 8 vCPUs (AMD EPYC, Intel Xeon).", "relaxations of a reference crystal or molecule in each functional, in our DFT code, 8 runs (1 to 4 atoms): 5 to 22 s each on 8 vCPUs (AMD EPYC, Intel Xeon).", "a search for forms and paths with the learned potential PET-OMat-S 1.0, which only proposes structures (107 atoms): 143 s on 8 vCPUs (Intel Xeon).", "a stretch of the search for the lowest path, which is many r²SCAN relaxations and elastic bands, in our DFT code (107 atoms): 819 s on 16 vCPUs (AMD EPYC).", "a search for single sites' forms with the learned potential PET-OMat-S 1.0, which only proposes structures, 2 runs (107 to 108 atoms): 25 to 114 s each on 4 vCPUs (AMD EPYC, Intel Xeon).", "r²SCAN relaxations of one site, in our DFT code, 2 runs (107 to 108 atoms): 40 to 89 s each on 8 vCPUs (AMD EPYC)."]}